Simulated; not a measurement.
{"formula": "CeMn(AsO4)2", "space_group": "I-4m2", "property": "magnetocrystalline anisotropy and orbital moments", "method": {"name": "r²SCAN with spin–orbit coupling, in the projected form, by second variation", "program": "dft", "known_error": "On insulators with first-row d³ or high-spin d⁵ ions in our tests, it missed the measured anisotropy by up to 0.35 meV per magnetic atom. On eight of those in the DFT code, second variation missed by up to 0.13 meV, which was half of that crystal's measured value, and gave the wrong sign for one with a tiny anisotropy. r²SCAN has no unique form for spins that can tilt. On 60 random magnets with small cells, in the DFT code but with older PAW data and coarser k-meshes, the spin–orbit part in its multicollinear form, which we trust less, differed from the projected form's by a median of 21%, and had the other sign for 6. In the projected form, second variation came within 10% of self-consistent runs for 56 of the 58 of those that had both."}, "notes": ["Spin–orbit coupling is added to the collinear state by second variation. In r²SCAN the spin moments within atomic spheres are Mn ±4.36 μB. This calculation leaves out the U, so its moments and gap differ from the ground state's. Without spin–orbit coupling, and on a rough k-mesh, the gap is about 1.0 eV.", "The anisotropy is for 0 K, and includes the dipolar energy.", "The remaining notes are on the crystal's structure and ground state.", "In our tests on oxides of divalent Mn or Ni, the gap in r²SCAN with a U was mostly too narrow, by up to 1.8 eV.", "r²SCAN+U can choose the wrong magnetic order, or give one to a crystal that really has none."], "values": {"anisotropy_constant_MJ_per_m3": 0.054, "anisotropy_energy_meV_per_magnetic_atom": 0.052, "easy_axis": "[110]", "hard_axis": "c", "direction_is_clear_of_the_known_error": false}, "structure": {"cell": {"a": 7.011, "c": 6.321}, "sites": [["Ce", "2a", 0, 0, 0], ["Mn", "2c", 0, 0.5, 0.25], ["As", "2b", 0, 0, 0.5], ["As", "2d", 0, 0.5, 0.75], ["O", "8i", 0.1842, 0, 0.6742], ["O", "8i", 0.3168, 0, 0.0781]], "relaxed_in": "r²SCAN+U (U = 1 eV on Ce and 1.7 eV on Mn)", "starting_structure": "a calculated one from the Alexandria database"}, "ground_state": {"method": "r²SCAN+U", "program": "dft", "energy_above_hull_meV_per_atom": 22, "magnetic_order": "antiferromagnetic"}, "notes_on_the_results": {"notes": ["In the calculated order, spins are opposed in half of the Mn–Mn pairs at 5.88 Å and in none at 6.32 Å. The real crystal's pattern can be another.", "The easiest direction comes out as [110]. Spins along [1 −1 0] cost 0.052 meV per magnetic atom more, and along c, the hardest, 0.066. The barrier between the first two is K = 0.054 MJ/m³. In our tests on insulators semilocal functionals have missed by as much as this K, so which direction is easiest is in some doubt. The order has less symmetry than the crystal, and this is for the domain whose spins are reversed by the shortest step along [1 −1 1] and kept by that along [111].", "In meV per magnetic atom, the energy along [1 −1 0] less that along [110] is made of +0.005 from spin–orbit coupling in second variation and +0.048 from the dipolar fields between the atoms (without a sample's shape). Half the change in each element's spin–orbit energy is Ce +0.003, Mn +0.000, As +0.001, O +0.001. That splits what two elements cause together equally between them, and would add up to the first part if second order were exact.", "Orbital moments projected on orthogonalised (Löwdin) atomic orbitals are all under 0.002 μB.", "The dipolar part is summed over the spin density of the run without spin–orbit coupling. It leaves out each atom's field on itself, taking an atom to be all the points that lie nearest to it.", "In its projected form, r²SCAN sees the spin density only along the direction that is being tested, so a tilt of the spins away from that direction has no exchange field.", "The finest k-mesh has 256 points, with a smearing of 0.05 eV. The directions are compared by their free energies at that smearing. The PAW data and the cutoff, of 594 eV, are the defaults of the DFT code."]}, "run_times": {"this_property": ["r²SCAN single point (24 atoms, 32 k-points, spin-polarised): 63 s on 4 vCPUs (Intel Xeon).", "NumPy and SciPy, dipolar sum over the spin density: 40 s on 4 vCPUs (Intel Xeon).", "r²SCAN single point with force-theorem magnetic anisotropy, continued from the converged state, 2 runs (24 atoms, 32 k-points, spin-polarised): 2.8 min and 9.6 min (256-point k-mesh for the non-self-consistent bands) on 4 vCPUs (Intel Xeon).", "Together these used 56 vCPU-minutes."]}}